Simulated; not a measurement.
{"material": "amorphous SiO₂/largely crystalline HfO₂ with an oxide layer of 50% Ta and 50% Y, at 3.6×10¹⁴ cations/cm²", "family": "thinner and thicker dipole layers between amorphous silica and largely crystalline hafnia", "design": {"dopant": "Y", "codopant": "Ta", "share": 50, "cations": 4}, "added_cations_1e14_per_cm2": {"Ta": 1.81, "Y": 1.81}, "method": "Learned potentials made this structure. NEP89 quenched the two films, and PET-MAD relaxed them, and then, with every mass set to 25 u, melted the middle of the stack at 5000 K, held it at 3200 K for 4.5 ps, cooled it to 1400 K in 9 ps and then to 100 K, and relaxed it. r²SCAN at 500 eV (PAW, Γ point, dipole correction) then relaxed it for up to 12 steps, towards 0.12 eV/Å. Atoms tagged 0 stayed where the potentials put them, and those tagged 2 moved as one body. The undoped stacks' and crystalline oxides' values were calculated beforehand in the DFT code, with the same PAW files. A threshold shift is the vacuum step of a blank, which is the same stack with a layer of HfO₂, less this stack's. The blank's layer has as many cations as this one. What HSE06 adds to the blank is taken from a blank with eight. No cell was tested for whether bonds still join the silica to the hafnia.", "check_against_measurements": "At this dose the method failed its check. With La, Al and Y, mean shifts from the blank were 0.165 V off, where predicting no shift gives 0.166, though the three came out in the measured order. From the stack with no layer, which wasn't the check's zero, they were 0.05 V off. The measured values were interpolated or scaled from other doses, and the other elements and quantities are unchecked at this one. Measured with Ta alone, in other stacks: about +0.1 V from a cap of unknown dose (Sato et al., VLSI Symposium 2008). Measured with Y alone, in other stacks: −0.14 V for 0.1 nm of its oxide, and −0.22 V for 0.7 nm (Zheng et al., IEEE Transactions on Electron Devices, 2022).", "limits": "There is no silicon channel, gate metal or fixed charge, and the layer was put at the interface by hand. The potentials have no explicit long-range electrostatics. PET-MAD's energies favour large dipoles more than r²SCAN's do, so it probably exaggerates differences between layers. The slab's free faces can set its gap. The melt's height is fixed by an assumed volume for each oxide, which the added thickness mostly repeats.", "note": "This is one small glass. Its step scatters from glass to glass by 0.6 to 1.2 V, depending on the layer, so only the mean of many is a prediction. A state's shares are as the DFT code divides it among the atoms, and another division would give other shares.", "zero_of_the_shifts": "The blank only adds HfO₂ to HfO₂, which should shift nothing, yet its vacuum step lies 0.21 ± 0.05 V from that of the stack with no layer, for an unknown cause. So the zero of these shifts is unsure by about that much, and those from the blank were mostly more negative than the measured ones. This layer's mean shift is negative from the blank and positive from the stack with no layer, so the calculation doesn't show which way it moves a threshold.", "threshold_shift_of_all_cells_V": {"mean": -0.13, "standard_error": 0.082, "cells": 127, "mean_from_the_stack_with_no_layer": 0.084}, "r2SCAN": {"vacuum_step_hafnia_less_silica_eV": -0.753, "slab_gap_eV": 4.172, "highest_filled_state_shares": {"Si": 0.0, "O": 0.96, "Hf": 0.04, "Ta": 0.0, "Y": 0.0}, "lowest_empty_state_shares": {"Si": 0.02, "O": 0.36, "Hf": 0.09, "Ta": 0.52, "Y": 0.01}, "threshold_shift_V": -1.054, "largest_force_left_eV_per_angstrom": 0.302, "dopants": {"Ta": {"effective_coordination_number": 3.91, "oxygen_bond_angstrom": 1.859, "share_of_its_oxygens_on_Si": 0.25, "share_of_its_oxygens_on_Hf": 0.75}, "Y": {"effective_coordination_number": 5.21, "oxygen_bond_angstrom": 2.278, "share_of_its_oxygens_on_Si": 0.3, "share_of_its_oxygens_on_Hf": 0.8}}, "Si_O_Si_bridges": 42, "oxygens_on_one_Si": 12, "O_O_bonds": 0}, "structure_from_the_learned_potentials": {"cell_angstrom": [10.5, 10.5, 28.0], "elements": "Si O O Si O O Si O O O O O O O O O O O Si Si O Si O O O O Si Si O O Si O O Si Si O Si O Si Si O O O O Si Si O O O O O O O Si Si O O O Si Si Si O O Si O O O Si O O O Si O Hf Hf O Hf O O O Hf O O Hf O O O O O O Hf Hf Hf O O O O Hf O Hf Hf O O Hf Hf O O Hf O Hf Hf O Hf O Hf O Hf O O O O O Hf O O Hf O O O Hf O O O O O O O O O O O Hf O Hf O Ta O O Y Ta O O O O Y O", "tags": "110110010111001001101111011001000100010100000111100100100011011010001010111222122112212221121211222211121221122221121111221122121121211221221112111111111111", "positions_angstrom": [[5.582, 10.172, 10.827], [3.48, 6.796, 9.788], [6.627, 9.704, 5.464], [0.073, 0.81, 11.345], [7.466, 6.496, 12.181], [6.718, 4.893, 7.658], [4.509, 2.993, 8.371], [5.891, 2.924, 9.215], [7.6, 8.615, 7.756], [1.364, 1.146, 12.334], [5.135, 5.536, 11.244], [6.841, 10.046, 9.805], [5.556, 5.339, 5.321], [1.045, 4.351, 5.981], [4.27, 9.744, 9.925], [8.348, 3.036, 8.321], [1.243, 9.675, 5.595], [7.461, 4.83, 10.178], [0.812, 6.069, 11.158], [0.204, 8.68, 6.371], [4.274, 7.607, 12.436], [4.821, 1.385, 12.923], [2.087, 3.151, 10.922], [0.763, 7.472, 10.326], [4.457, 6.346, 7.44], [9.425, 0.509, 12.463], [3.79, 6.501, 11.373], [7.862, 9.688, 6.541], [9.864, 2.401, 6.284], [0.397, 4.872, 10.134], [4.021, 10.445, 8.48], [7.293, 3.114, 5.873], [2.915, 6.08, 5.348], [0.789, 3.324, 9.923], [3.371, 5.82, 8.503], [4.822, 3.277, 6.791], [7.117, 3.914, 8.902], [0.434, 10.101, 10.35], [1.555, 5.878, 6.237], [6.634, 6.053, 10.87], [3.652, 4.265, 8.92], [3.831, 10.454, 5.36], [1.917, 5.953, 7.818], [3.85, 1.557, 8.57], [6.113, 4.17, 6.319], [2.143, 2.619, 12.45], [6.585, 7.362, 9.89], [10.196, 5.908, 12.332], [5.099, 1.13, 11.334], [1.891, 1.73, 6.213], [5.171, 9.845, 7.499], [3.658, 2.504, 12.98], [8.015, 0.734, 7.029], [0.844, 2.901, 6.718], [6.234, 5.496, 15.649], [9.223, 9.119, 5.863], [2.683, 10.059, 7.645], [0.941, 3.118, 8.331], [0.025, 8.717, 9.586], [7.472, 8.611, 9.348], [2.395, 0.167, 6.158], [2.31, 5.899, 11.831], [3.094, 9.502, 17.366], [8.362, 2.306, 6.85], [0.039, 5.729, 16.819], [4.749, 7.971, 5.441], [0.517, 7.113, 5.98], [4.431, 6.442, 5.826], [8.965, 8.473, 9.932], [0.293, 8.938, 7.978], [10.264, 2.175, 10.502], [5.069, 9.499, 5.9], [6.25, 9.526, 12.178], [0.103, 2.222, 18.288], [0.182, 7.621, 16.078], [3.601, 9.19, 20.86], [4.718, 7.441, 21.149], [6.083, 0.438, 22.621], [9.985, 7.478, 19.082], [3.599, 5.695, 20.86], [4.716, 0.44, 21.146], [6.157, 4.074, 14.936], [8.526, 1.554, 14.914], [7.382, 9.184, 22.25], [3.601, 2.192, 20.858], [0.253, 9.324, 17.102], [8.851, 5.687, 20.861], [6.127, 2.184, 20.663], [8.526, 0.434, 22.671], [7.23, 7.218, 18.832], [5.571, 8.368, 13.843], [2.133, 9.188, 22.253], [0.98, 5.637, 18.593], [3.277, 3.942, 22.673], [3.519, 1.842, 16.169], [9.748, 7.536, 14.329], [8.526, 3.932, 22.67], [4.715, 3.943, 21.146], [8.53, 7.436, 22.677], [7.378, 2.183, 22.247], [5.906, 5.705, 18.53], [4.397, 8.562, 15.431], [4.942, 5.991, 16.547], [2.13, 2.19, 22.248], [7.642, 0.392, 13.501], [0.834, 3.941, 22.622], [8.852, 9.184, 20.86], [1.425, 9.655, 18.603], [6.703, 6.679, 14.618], [9.97, 7.436, 21.152], [9.966, 3.935, 21.147], [0.881, 9.179, 20.669], [7.381, 5.685, 22.25], [1.913, 7.465, 18.35], [6.869, 1.427, 18.658], [3.282, 7.443, 22.679], [3.736, 2.317, 18.06], [4.849, 0.883, 18.941], [6.26, 1.784, 13.511], [1.552, 10.326, 14.927], [6.129, 9.182, 20.665], [6.089, 7.436, 22.623], [7.599, 3.068, 15.99], [7.198, 5.055, 16.958], [6.084, 3.939, 22.621], [2.13, 5.691, 22.252], [8.673, 7.862, 16.645], [0.877, 2.184, 20.665], [0.411, 2.613, 16.33], [3.342, 10.462, 15.543], [6.128, 5.686, 20.664], [8.515, 2.399, 17.803], [0.878, 5.684, 20.667], [10.266, 4.024, 19.085], [7.581, 10.157, 18.341], [3.276, 0.442, 22.671], [8.85, 2.183, 20.857], [10.194, 0.377, 19.076], [0.839, 7.435, 22.628], [0.835, 0.44, 22.622], [2.015, 1.236, 18.4], [3.536, 7.515, 17.054], [4.57, 7.14, 18.84], [9.966, 0.435, 21.147], [2.107, 6.786, 15.74], [8.461, 8.444, 18.332], [4.349, 0.043, 13.738], [1.31, 3.294, 13.677], [1.494, 4.455, 15.67], [8.767, 6.154, 13.562], [4.884, 3.931, 18.965], [7.127, 9.416, 14.563], [8.844, 4.645, 14.58], [2.249, 4.268, 17.775], [0.227, 1.408, 14.51], [6.11, 2.178, 17.004]]}, "structure_after_r2SCAN": {"cell_angstrom": [10.5, 10.5, 28.0], "elements": "Si O O Si O O Si O O O O O O O O O O O Si Si O Si O O O O Si Si O O Si O O Si Si O Si O Si Si O O O O Si Si O O O O O O O Si Si O O O Si Si Si O O Si O O O Si O O O Si O Hf Hf O Hf O O O Hf O O Hf O O O O O O Hf Hf Hf O O O O Hf O Hf Hf O O Hf Hf O O Hf O Hf Hf O Hf O Hf O Hf O O O O O Hf O O Hf O O O Hf O O O O O O O O O O O Hf O Hf O Ta O O Y Ta O O O O Y O", "tags": "110110010111001001101111011001000100010100000111100100100011011010001010111222122112212221121211222211121221122221121111221122121121211221221112111111111111", "positions_angstrom": [[5.554, 10.241, 10.822], [3.445, 6.822, 9.769], [6.627, 9.704, 5.464], [0.113, 0.819, 11.312], [7.455, 6.566, 12.109], [6.718, 4.893, 7.658], [4.509, 2.993, 8.371], [5.895, 2.918, 9.205], [7.6, 8.615, 7.756], [1.394, 1.196, 12.293], [5.09, 5.639, 11.267], [6.802, 10.103, 9.785], [5.556, 5.339, 5.321], [1.045, 4.351, 5.981], [4.244, 9.79, 9.944], [8.348, 3.036, 8.321], [1.243, 9.675, 5.595], [7.402, 4.858, 10.175], [0.781, 6.051, 11.124], [0.204, 8.68, 6.371], [4.146, 7.756, 12.398], [4.879, 1.561, 12.925], [2.087, 3.196, 10.884], [0.67, 7.482, 10.358], [4.457, 6.346, 7.44], [9.458, 0.453, 12.396], [3.733, 6.594, 11.372], [7.862, 9.688, 6.541], [9.864, 2.401, 6.284], [0.406, 4.9, 10.039], [4.021, 10.445, 8.48], [7.293, 3.114, 5.873], [2.915, 6.08, 5.348], [0.78, 3.341, 9.908], [3.371, 5.82, 8.503], [4.822, 3.277, 6.791], [7.117, 3.914, 8.902], [0.5, 10.127, 10.304], [1.555, 5.878, 6.237], [6.579, 6.108, 10.833], [3.652, 4.265, 8.92], [3.831, 10.454, 5.36], [1.917, 5.953, 7.818], [3.85, 1.557, 8.57], [6.113, 4.17, 6.319], [2.159, 2.677, 12.413], [6.554, 7.411, 9.855], [10.161, 5.694, 12.27], [5.127, 1.209, 11.346], [1.891, 1.73, 6.213], [5.171, 9.845, 7.499], [3.686, 2.643, 12.909], [8.015, 0.734, 7.029], [0.844, 2.901, 6.718], [5.733, 5.505, 15.418], [9.223, 9.119, 5.863], [2.683, 10.059, 7.645], [0.941, 3.118, 8.331], [0.005, 8.75, 9.587], [7.446, 8.667, 9.345], [2.395, 0.167, 6.158], [2.269, 5.94, 11.81], [2.734, 9.691, 17.286], [8.362, 2.306, 6.85], [-0.032, 5.692, 16.432], [4.749, 7.971, 5.441], [0.517, 7.113, 5.98], [4.431, 6.442, 5.826], [8.938, 8.586, 9.945], [0.293, 8.938, 7.978], [10.259, 2.193, 10.495], [5.069, 9.499, 5.9], [6.189, 9.577, 12.159], [-0.508, 2.35, 18.004], [0.098, 7.618, 15.819], [3.2, 9.35, 20.598], [4.317, 7.602, 20.887], [5.682, 0.599, 22.359], [9.627, 7.585, 18.798], [3.198, 5.855, 20.598], [4.315, 0.601, 20.884], [5.573, 4.134, 14.617], [8.484, 1.543, 14.752], [6.981, 9.344, 21.988], [3.2, 2.353, 20.596], [-0.216, 9.399, 16.743], [8.45, 5.848, 20.599], [5.726, 2.345, 20.401], [8.125, 0.595, 22.41], [6.917, 7.244, 18.42], [5.404, 8.543, 13.879], [1.732, 9.349, 21.992], [0.521, 5.752, 18.352], [2.876, 4.102, 22.411], [3.146, 2.423, 16.242], [9.712, 7.552, 14.042], [8.125, 4.093, 22.408], [4.315, 4.103, 20.884], [8.13, 7.596, 22.416], [6.977, 2.344, 21.985], [5.537, 5.784, 18.274], [4.32, 8.871, 15.52], [4.481, 6.021, 16.373], [1.729, 2.351, 21.987], [7.657, 0.363, 13.398], [0.433, 4.101, 22.36], [8.452, 9.344, 20.598], [0.921, 9.79, 18.303], [6.213, 6.757, 14.502], [9.569, 7.596, 20.89], [9.565, 4.096, 20.885], [0.48, 9.34, 20.407], [6.98, 5.845, 21.988], [1.447, 7.591, 17.921], [6.398, 1.282, 18.053], [2.881, 7.603, 22.418], [3.062, 2.593, 18.201], [4.406, 1.079, 18.584], [6.377, 1.962, 13.442], [1.76, 10.734, 14.949], [5.728, 9.342, 20.403], [5.688, 7.596, 22.361], [7.115, 3.003, 15.446], [6.688, 4.945, 16.667], [5.683, 4.099, 22.359], [1.729, 5.851, 21.99], [8.496, 7.556, 16.262], [0.476, 2.345, 20.403], [0.185, 2.802, 16.193], [3.455, 10.892, 15.735], [5.727, 5.846, 20.402], [7.972, 2.459, 17.402], [0.478, 5.845, 20.405], [9.761, 4.176, 18.794], [7.151, 10.041, 17.758], [2.876, 0.602, 22.409], [8.449, 2.344, 20.595], [9.666, 0.478, 18.786], [0.438, 7.596, 22.366], [0.434, 0.601, 22.36], [1.462, 1.32, 18.194], [3.255, 7.728, 16.878], [4.219, 7.273, 18.626], [9.566, 0.595, 20.885], [2.008, 6.906, 15.448], [8.172, 8.405, 17.806], [4.427, 0.3, 13.85], [1.317, 3.363, 13.62], [1.705, 4.412, 15.641], [8.721, 6.1, 13.412], [4.501, 4.057, 18.761], [7.1, 9.439, 14.502], [8.403, 4.562, 14.346], [1.934, 4.391, 17.884], [0.18, 1.526, 14.448], [5.804, 1.664, 16.241]]}, "run_times": ["melt and quench of 2 cells with the learned potential PET-MAD, 64 runs (156 atoms): 2,221 to 5,518 s each on 4 vCPUs (AMD EPYC, Intel Xeon).", "r²SCAN relaxation, 127 runs (156 atoms): 96 to 543 s each on 16 vCPUs (AMD EPYC, Intel Xeon).", "HSE06 single point, 4 runs (156 atoms): 345 to 803 s each on 16 vCPUs (AMD EPYC, Intel Xeon)."]}